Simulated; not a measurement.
{"material": "amorphous Hf₀.₉Si₀.₁O₂ on GaN", "family": "amorphous insulators on GaN and silicon carbide", "design": {"channel": "GaN", "host": "Hf", "guest": "Si", "share": 0.1, "nitrogen": 0}, "what": "one periodic stack of amorphous Hf₀.₉Si₀.₁O₂ and GaN(0001), with two interfaces", "formula": "Ga120Hf32H18N120O81Si4", "method": "Quenched from the melt with the learned potential PET-MAD, and partly relaxed in r²SCAN with the channel's inner planes held. The barriers use this stack's line-up, HSE06 edges for the channel, and dielectric-dependent PBE0 edges for the vibrating glass. The channel is two mirrored halves, whose backs are capped with hydrogen and face each other across a gap.", "check_against_measurements": {"summary": "Barriers for holes were compared with 18 photoemission values from three groups, mostly of simple oxides on GaN. A change of insulator within one group's values was 0.63 eV off, against 1.03 eV for predicting no change, but among the metal oxides alone it was hardly better than predicting no change. Barriers for electrons failed the same check (1.6 eV off, no better than no change), and oxynitrides, the interface's own dipole and the other properties are unchecked.", "properties": {"barrier for holes": {"bar": "missed, with an error in a change of 0.63 eV, where 0.5 was allowed and predicting no change gives 1.03", "least_change_taken_as_resolved": "0.65 eV"}}, "failed": {"barrier for electrons": "an error in a change of 1.63 eV, against a bar of 0.50 and 1.60 for predicting no change"}}, "known_limit": "Against 12 measured cases on GaN and SiC, ten of this method's conduction edges were within about 0.8 eV, as often high as low. MgO's was about 3 eV too low, and that of an oxide of Al and Ti 1.5 eV too high. So a change in the barrier for electrons between insulators was no better than predicting none.", "caveats": ["By our own rule, a cell is partly crystallised if its cations' strongest Bragg peak is over half a perfect crystal's. Glassy ones have 0.15 to 0.4 of it, and some lie between.", "The hybrid's gaps of these glasses can miss those of real films by about 2 eV either way. Silica's is 9.9 eV against a measured 8.9 (Afanas'ev and Stesmans, 2000), and MgO's barriers on GaN are 2.3 eV for holes and 0.1 for electrons, against a measured 1.2 and 2.8 (Supardan and colleagues, 2019)."], "against_photoemission": "This very pair wasn't compared. In the check's HfO₂ on GaN, the barrier for holes is 0.31 eV above the median of 2 series of measurements (whose values span 1.3 eV). This design may miss by another amount.", "quench_ps": 13.8, "partly_crystallised": false, "strongest_bragg_peak_of_the_cations": 0.27, "barriers_ev": {"electrons": 2.35, "holes": 0.971}, "r2scan_gap_at_one_k_point_ev": 2.189, "largest_force_left_ev_angstrom": 0.079, "structure_from_learned_potential": {"lattice_angstrom": [[9.567, 5.524, 0.0], [-9.567, 5.524, 0.0], [0.0, 0.0, 46.491]], "sites_fractional": [["Ga", 0.9972, 0.4943, 0.6012], ["Ga", 0.1635, 0.8316, 0.604], ["Ga", 0.9984, 0.9975, 0.6037], ["Ga", 0.1622, 0.3276, 0.6024], ["Ga", 0.3324, 0.6644, 0.6034], ["Ga", 0.3307, 0.163, 0.603], ["Ga", 0.4998, 0.4925, 0.6034], ["Ga", 0.6603, 0.8225, 0.6032], ["Ga", 0.4965, 0.9959, 0.604], ["Ga", 0.6625, 0.3248, 0.6029], ["Ga", 0.8299, 0.6606, 0.6067], ["Ga", 0.8258, 0.1562, 0.601], ["N", 0.1654, 0.6652, 0.59], ["N", 0.3298, 0.9956, 0.5899], ["N", 0.1649, 0.164, 0.5891], ["N", 0.3319, 0.496, 0.5906], ["N", 0.4959, 0.8283, 0.5892], ["N", 0.4979, 0.3274, 0.5892], ["N", 0.6648, 0.6585, 0.5902], ["N", 0.8295, 0.9901, 0.5892], ["N", 0.6625, 0.1609, 0.5886], ["N", 0.8292, 0.4955, 0.5901], ["N", 0.9955, 0.8283, 0.5909], ["N", 0.9957, 0.3257, 0.5891], ["Ga", 0.1672, 0.6674, 0.5477], ["Ga", 0.3331, 0.9993, 0.5479], ["Ga", 0.1666, 0.1661, 0.5474], ["Ga", 0.3336, 0.4998, 0.5479], ["Ga", 0.4997, 0.833, 0.5477], ["Ga", 0.4998, 0.3326, 0.5475], ["Ga", 0.6671, 0.6656, 0.5481], ["Ga", 0.833, 0.9981, 0.5475], ["Ga", 0.6657, 0.166, 0.5472], ["Ga", 0.8322, 0.5, 0.548], ["Ga", 0.999, 0.8322, 0.5484], ["Ga", 0.9996, 0.3323, 0.5471], ["N", 0.0, 0.5, 0.5339], ["N", 0.1667, 0.8333, 0.5339], ["N", 0.0, 0.0, 0.5339], ["N", 0.1667, 0.3333, 0.5339], ["N", 0.3333, 0.6667, 0.5339], ["N", 0.3333, 0.1667, 0.5339], ["N", 0.5, 0.5, 0.5339], ["N", 0.6667, 0.8333, 0.5339], ["N", 0.5, 0.0, 0.5339], ["N", 0.6667, 0.3333, 0.5339], ["N", 0.8333, 0.6667, 0.5339], ["N", 0.8333, 0.1667, 0.5339], ["Ga", 0.0, 0.5, 0.4918], ["Ga", 0.1667, 0.8333, 0.4918], ["Ga", 0.0, 0.0, 0.4918], ["Ga", 0.1667, 0.3333, 0.4918], ["Ga", 0.3333, 0.6667, 0.4918], ["Ga", 0.3333, 0.1667, 0.4918], ["Ga", 0.5, 0.5, 0.4918], ["Ga", 0.6667, 0.8333, 0.4918], ["Ga", 0.5, 0.0, 0.4918], ["Ga", 0.6667, 0.3333, 0.4918], ["Ga", 0.8333, 0.6667, 0.4918], ["Ga", 0.8333, 0.1667, 0.4918], ["N", 0.1667, 0.6667, 0.478], ["N", 0.3333, 1.0, 0.478], ["N", 0.1667, 0.1667, 0.478], ["N", 0.3333, 0.5, 0.478], ["N", 0.5, 0.8333, 0.478], ["N", 0.5, 0.3333, 0.478], ["N", 0.6667, 0.6667, 0.478], ["N", 0.8333, 1.0, 0.478], ["N", 0.6667, 0.1667, 0.478], ["N", 0.8333, 0.5, 0.478], ["N", 0.0, 0.8333, 0.478], ["N", 1.0, 0.3333, 0.478], ["Ga", 0.1667, 0.6667, 0.4359], ["Ga", 0.3333, 1.0, 0.4359], ["Ga", 0.1667, 0.1667, 0.4359], ["Ga", 0.3333, 0.5, 0.4359], ["Ga", 0.5, 0.8333, 0.4359], ["Ga", 0.5, 0.3333, 0.4359], ["Ga", 0.6667, 0.6667, 0.4359], ["Ga", 0.8333, 1.0, 0.4359], ["Ga", 0.6667, 0.1667, 0.4359], ["Ga", 0.8333, 0.5, 0.4359], ["Ga", 0.0, 0.8333, 0.4359], ["Ga", 1.0, 0.3333, 0.4359], ["N", 0.0, 0.5, 0.4221], ["N", 0.1667, 0.8333, 0.4221], ["N", 0.0, 0.0, 0.4221], ["N", 0.1667, 0.3333, 0.4221], ["N", 0.3333, 0.6667, 0.4221], ["N", 0.3333, 0.1667, 0.4221], ["N", 0.5, 0.5, 0.4221], ["N", 0.6667, 0.8333, 0.4221], ["N", 0.5, 0.0, 0.4221], ["N", 0.6667, 0.3333, 0.4221], ["N", 0.8333, 0.6667, 0.4221], ["N", 0.8333, 0.1667, 0.4221], ["Ga", 0.0, 0.5, 0.38], ["Ga", 0.1667, 0.8333, 0.38], ["Ga", 0.0, 0.0, 0.38], ["Ga", 0.1667, 0.3333, 0.38], ["Ga", 0.3333, 0.6667, 0.38], ["Ga", 0.3333, 0.1667, 0.38], ["Ga", 0.5, 0.5, 0.38], ["Ga", 0.6667, 0.8333, 0.38], ["Ga", 0.5, 0.0, 0.38], ["Ga", 0.6667, 0.3333, 0.38], ["Ga", 0.8333, 0.6667, 0.38], ["Ga", 0.8333, 0.1667, 0.38], ["N", 0.1667, 0.6667, 0.3663], ["N", 0.3333, 1.0, 0.3663], ["N", 0.1667, 0.1667, 0.3663], ["N", 0.3333, 0.5, 0.3663], ["N", 0.5, 0.8333, 0.3663], ["N", 0.5, 0.3333, 0.3663], ["N", 0.6667, 0.6667, 0.3663], ["N", 0.8333, 1.0, 0.3663], ["N", 0.6667, 0.1667, 0.3663], ["N", 0.8333, 0.5, 0.3663], ["N", 0.0, 0.8333, 0.3663], ["N", 1.0, 0.3333, 0.3663], ["H", 0.3333, 1.0, 0.3443], ["H", 0.1667, 0.1667, 0.3443], ["H", 0.3333, 0.5, 0.3443], ["H", 0.5, 0.8333, 0.3443], ["H", 0.6667, 0.6667, 0.3443], ["H", 0.6667, 0.1667, 0.3443], ["H", 0.8333, 0.5, 0.3443], ["H", 0.0, 0.8333, 0.3443], ["H", 1.0, 0.3333, 0.3443], ["Ga", 0.004, 0.5021, 0.0022], ["Ga", 0.1663, 0.8398, 0.0029], ["Ga", 0.0011, 0.0021, 0.0002], ["Ga", 0.1682, 0.3331, 1.0], ["Ga", 0.3336, 0.6755, 0.0002], ["Ga", 0.3353, 0.1723, 0.9995], ["Ga", 0.5039, 0.5047, 0.0064], ["Ga", 0.6644, 0.8332, 0.0004], ["Ga", 0.5047, 0.0021, 0.9993], ["Ga", 0.6727, 0.3398, 0.9962], ["Ga", 0.8373, 0.6698, 0.001], ["Ga", 0.8405, 0.173, 0.9993], ["N", 0.1683, 0.6709, 0.0152], ["N", 0.3404, 0.0071, 0.013], ["N", 0.1687, 0.1695, 0.0149], ["N", 0.3352, 0.5057, 0.0124], ["N", 0.5001, 0.8373, 0.0149], ["N", 0.5073, 0.3383, 0.0131], ["N", 0.6696, 0.6705, 0.0149], ["N", 0.8313, 0.0017, 0.0128], ["N", 0.6696, 0.1719, 0.0118], ["N", 0.8352, 0.4999, 0.0137], ["N", 0.9973, 0.8365, 0.0154], ["N", 0.0046, 0.3356, 0.0148], ["Ga", 0.1669, 0.6671, 0.0565], ["Ga", 0.3352, 0.0013, 0.0555], ["Ga", 0.1668, 0.1667, 0.056], ["Ga", 0.3318, 0.5006, 0.0561], ["Ga", 0.5001, 0.8343, 0.0562], ["Ga", 0.5015, 0.3322, 0.0559], ["Ga", 0.6686, 0.6687, 0.0568], ["Ga", 0.8334, 0.0006, 0.0553], ["Ga", 0.6672, 0.1677, 0.0547], ["Ga", 0.8329, 0.4991, 0.0556], ["Ga", 0.9993, 0.834, 0.0565], ["Ga", 0.0003, 0.3331, 0.0562], ["N", 0.0, 0.5, 0.0696], ["N", 0.1667, 0.8333, 0.0696], ["N", 0.0, 0.0, 0.0696], ["N", 0.1667, 0.3333, 0.0696], ["N", 0.3333, 0.6667, 0.0696], ["N", 0.3333, 0.1667, 0.0696], ["N", 0.5, 0.5, 0.0696], ["N", 0.6667, 0.8333, 0.0696], ["N", 0.5, 0.0, 0.0696], ["N", 0.6667, 0.3333, 0.0696], ["N", 0.8333, 0.6667, 0.0696], ["N", 0.8333, 0.1667, 0.0696], ["Ga", 0.0, 0.5, 0.1117], ["Ga", 0.1667, 0.8333, 0.1117], ["Ga", 0.0, 0.0, 0.1117], ["Ga", 0.1667, 0.3333, 0.1117], ["Ga", 0.3333, 0.6667, 0.1117], ["Ga", 0.3333, 0.1667, 0.1117], ["Ga", 0.5, 0.5, 0.1117], ["Ga", 0.6667, 0.8333, 0.1117], ["Ga", 0.5, 0.0, 0.1117], ["Ga", 0.6667, 0.3333, 0.1117], ["Ga", 0.8333, 0.6667, 0.1117], ["Ga", 0.8333, 0.1667, 0.1117], ["N", 0.1667, 0.6667, 0.1255], ["N", 0.3333, 1.0, 0.1255], ["N", 0.1667, 0.1667, 0.1255], ["N", 0.3333, 0.5, 0.1255], ["N", 0.5, 0.8333, 0.1255], ["N", 0.5, 0.3333, 0.1255], ["N", 0.6667, 0.6667, 0.1255], ["N", 0.8333, 1.0, 0.1255], ["N", 0.6667, 0.1667, 0.1255], ["N", 0.8333, 0.5, 0.1255], ["N", 0.0, 0.8333, 0.1255], ["N", 1.0, 0.3333, 0.1255], ["Ga", 0.1667, 0.6667, 0.1676], ["Ga", 0.3333, 1.0, 0.1676], ["Ga", 0.1667, 0.1667, 0.1676], ["Ga", 0.3333, 0.5, 0.1676], ["Ga", 0.5, 0.8333, 0.1676], ["Ga", 0.5, 0.3333, 0.1676], ["Ga", 0.6667, 0.6667, 0.1676], ["Ga", 0.8333, 1.0, 0.1676], ["Ga", 0.6667, 0.1667, 0.1676], ["Ga", 0.8333, 0.5, 0.1676], ["Ga", 0.0, 0.8333, 0.1676], ["Ga", 1.0, 0.3333, 0.1676], ["N", 0.0, 0.5, 0.1814], ["N", 0.1667, 0.8333, 0.1814], ["N", 0.0, 0.0, 0.1814], ["N", 0.1667, 0.3333, 0.1814], ["N", 0.3333, 0.6667, 0.1814], ["N", 0.3333, 0.1667, 0.1814], ["N", 0.5, 0.5, 0.1814], ["N", 0.6667, 0.8333, 0.1814], ["N", 0.5, 0.0, 0.1814], ["N", 0.6667, 0.3333, 0.1814], ["N", 0.8333, 0.6667, 0.1814], ["N", 0.8333, 0.1667, 0.1814], ["Ga", 0.0, 0.5, 0.2235], ["Ga", 0.1667, 0.8333, 0.2235], ["Ga", 0.0, 0.0, 0.2235], ["Ga", 0.1667, 0.3333, 0.2235], ["Ga", 0.3333, 0.6667, 0.2235], ["Ga", 0.3333, 0.1667, 0.2235], ["Ga", 0.5, 0.5, 0.2235], ["Ga", 0.6667, 0.8333, 0.2235], ["Ga", 0.5, 0.0, 0.2235], ["Ga", 0.6667, 0.3333, 0.2235], ["Ga", 0.8333, 0.6667, 0.2235], ["Ga", 0.8333, 0.1667, 0.2235], ["N", 0.1667, 0.6667, 0.2372], ["N", 0.3333, 1.0, 0.2372], ["N", 0.1667, 0.1667, 0.2372], ["N", 0.3333, 0.5, 0.2372], ["N", 0.5, 0.8333, 0.2372], ["N", 0.5, 0.3333, 0.2372], ["N", 0.6667, 0.6667, 0.2372], ["N", 0.8333, 1.0, 0.2372], ["N", 0.6667, 0.1667, 0.2372], ["N", 0.8333, 0.5, 0.2372], ["N", 0.0, 0.8333, 0.2372], ["N", 1.0, 0.3333, 0.2372], ["H", 0.3333, 1.0, 0.2592], ["H", 0.1667, 0.1667, 0.2592], ["H", 0.3333, 0.5, 0.2592], ["H", 0.5, 0.8333, 0.2592], ["H", 0.6667, 0.6667, 0.2592], ["H", 0.6667, 0.1667, 0.2592], ["H", 0.8333, 0.5, 0.2592], ["H", 0.0, 0.8333, 0.2592], ["H", 1.0, 0.3333, 0.2592], ["O", 0.3581, 0.6599, 0.7398], ["O", 0.6723, 0.7989, 0.8599], ["Hf", 0.1857, 0.527, 0.8228], ["O", 0.1534, 0.5452, 0.911], ["Hf", 0.6406, 0.9512, 0.8762], ["O", 0.1556, 0.3289, 0.6439], ["O", 0.8486, 0.0644, 0.8014], ["Hf", 0.7393, 0.6545, 0.8665], ["O", 0.3314, 0.16, 0.6428], ["O", 0.6259, 0.5688, 0.8316], ["Si", 0.0782, 0.2449, 0.8706], ["O", 0.9023, 0.2845, 0.6875], ["O", 0.2152, 0.2548, 0.8567], ["O", 0.2456, 0.8007, 0.6982], ["Hf", 0.3373, 0.017, 0.8909], ["O", 0.3021, 0.9917, 0.8051], ["O", 0.1636, 0.1493, 0.8041], ["O", 0.3847, 0.3841, 0.6945], ["O", 0.6764, 0.3376, 0.9552], ["Hf", 0.9873, 0.0061, 0.788], ["Hf", 0.7506, 0.625, 0.7549], ["O", 0.2123, 0.9705, 0.8552], ["O", 0.6862, 0.1218, 0.8519], ["O", 0.8226, 0.3878, 0.8395], ["Hf", 0.1089, 0.798, 0.8308], ["O", 0.7282, 0.2168, 0.7922], ["Hf", 0.6992, 0.38, 0.798], ["O", 0.4899, 0.7881, 0.9131], ["O", 0.6891, 0.4333, 0.6903], ["Hf", 0.1598, 0.6686, 0.6666], ["O", 0.9514, 0.6172, 0.9142], ["O", 0.3341, 0.2084, 0.9619], ["O", 0.9917, 0.8686, 0.694], ["O", 0.7248, 0.7072, 0.7162], ["Hf", 0.9755, 0.1716, 0.6681], ["O", 0.8037, 0.6386, 0.9632], ["O", 0.141, 0.8361, 0.9648], ["Hf", 0.3034, 0.1598, 0.832], ["O", 0.4196, 0.2059, 0.8704], ["O", 0.0547, 0.3811, 0.86], ["Hf", 0.8338, 0.3934, 0.6681], ["O", 0.2162, 0.5225, 0.6948], ["O", 0.5085, 0.9915, 0.6426], ["O", 0.5307, 0.2709, 0.8237], ["Hf", 0.0323, 0.3644, 0.9344], ["O", 0.4364, 0.8962, 0.8685], ["Hf", 0.3163, 0.7011, 0.8859], ["O", 0.1614, 0.3321, 0.9601], ["O", 0.3097, 0.6392, 0.6441], ["Hf", 0.3908, 0.8412, 0.7264], ["O", 0.0006, 0.492, 0.6406], ["Si", 0.223, 0.5096, 0.7308], ["O", 0.3231, 0.1269, 0.7557], ["Hf", 0.9478, 0.5055, 0.8762], ["O", 0.0121, 0.0238, 0.9618], ["O", 0.5697, 0.843, 0.8032], ["O", 0.8623, 0.217, 0.9602], ["Hf", 0.6196, 0.2608, 0.8631], ["O", 0.9311, 0.1218, 0.8578], ["O", 0.2282, 0.3718, 0.7396], ["Hf", 0.0508, 0.6471, 0.7625], ["O", 0.5418, 0.9874, 0.958], ["O", 0.8631, 0.337, 0.9087], ["O", 0.0878, 0.2478, 0.9065], ["Hf", 0.7539, 0.526, 0.9296], ["O", 0.1603, 0.833, 0.6451], ["O", 0.4765, 0.4578, 0.6435], ["O", 0.8679, 0.5673, 0.786], ["O", 0.0288, 0.0312, 0.6429], ["Hf", 0.8553, 0.9225, 0.7244], ["O", 0.8235, 0.6515, 0.646], ["Hf", 0.6971, 0.1702, 0.9325], ["O", 0.6795, 0.6245, 0.907], ["O", 0.9139, 0.6491, 0.7338], ["O", 0.7272, 0.4495, 0.8828], ["O", 0.1432, 0.6489, 0.8578], ["O", 0.0029, 0.8538, 0.8074], ["O", 0.6085, 0.4353, 0.7687], ["O", 0.6319, 0.8003, 0.642], ["Hf", 0.1645, 0.0072, 0.6694], ["O", 0.8133, 0.1289, 0.6404], ["Hf", 0.6615, 0.0125, 0.7794], ["O", 0.1163, 0.1483, 0.6925], ["Hf", 0.8451, 0.6655, 0.6878], ["O", 0.8239, 0.9998, 0.6879], ["O", 0.3428, 0.1332, 0.6958], ["Hf", 0.1663, 0.154, 0.9391], ["O", 0.5543, 0.1389, 0.9018], ["Si", 0.3264, 0.9975, 0.7706], ["O", 0.6523, 0.3075, 0.643], ["O", 0.2155, 0.8452, 0.7555], ["Hf", 0.88, 0.2293, 0.8275], ["Hf", 0.6407, 0.9539, 0.663], ["O", 0.1465, 0.6715, 0.8032], ["O", 0.4724, 0.9932, 0.761], ["Hf", 0.1277, 0.6966, 0.9394], ["Hf", 0.4891, 0.3066, 0.6705], ["O", 0.0352, 0.5117, 0.9628], ["O", 0.9721, 0.5814, 0.6865], ["O", 0.6046, 0.7842, 0.9634], ["O", 0.3476, 0.5469, 0.8017], ["O", 0.9315, 0.6828, 0.8574], ["O", 0.7331, 0.036, 0.912], ["O", 0.7381, 0.9885, 0.7445], ["O", 0.205, 0.0448, 0.912], ["O", 0.3681, 0.6124, 0.8545], ["Hf", 0.5164, 0.6675, 0.8237], ["Hf", 0.249, 0.2112, 0.7265], ["O", 0.8189, 0.819, 0.7673], ["O", 0.2557, 0.8222, 0.9093], ["O", 0.5385, 0.8937, 0.6996], ["O", 0.0896, 0.5129, 0.7447], ["Si", 0.4989, 0.8217, 0.9474], ["Hf", 0.3211, 0.4749, 0.6641], ["O", 0.3369, 0.7228, 0.9606], ["O", 0.0346, 0.3679, 0.8039], ["O", 0.0414, 0.0543, 0.7458]]}, "structure_after_r2scan": {"lattice_angstrom": [[9.567, 5.524, 0.0], [-9.567, 5.524, 0.0], [0.0, 0.0, 46.491]], "sites_fractional": [["Ga", 0.9981, 0.4955, 0.6012], ["Ga", 0.1647, 0.8326, 0.6039], ["Ga", 0.0, 0.9986, 0.6039], ["Ga", 0.1639, 0.3288, 0.6026], ["Ga", 0.3334, 0.6656, 0.6032], ["Ga", 0.3323, 0.164, 0.6031], ["Ga", 0.501, 0.4937, 0.6032], ["Ga", 0.6615, 0.8242, 0.6034], ["Ga", 0.4983, 0.9971, 0.6036], ["Ga", 0.6641, 0.3262, 0.603], ["Ga", 0.8314, 0.6624, 0.6066], ["Ga", 0.8276, 0.1579, 0.6011], ["N", 0.1663, 0.6661, 0.5899], ["N", 0.3311, 0.9967, 0.5898], ["N", 0.1666, 0.1652, 0.5892], ["N", 0.333, 0.497, 0.5903], ["N", 0.4973, 0.8292, 0.5891], ["N", 0.4994, 0.3285, 0.5892], ["N", 0.6659, 0.6602, 0.5902], ["N", 0.831, 0.9914, 0.5894], ["N", 0.6645, 0.1625, 0.5885], ["N", 0.8304, 0.4969, 0.59], ["N", 0.997, 0.8297, 0.5908], ["N", 0.9975, 0.3271, 0.5891], ["Ga", 0.1673, 0.6676, 0.5478], ["Ga", 0.3332, 0.9995, 0.548], ["Ga", 0.1667, 0.1664, 0.5476], ["Ga", 0.3336, 0.4999, 0.5479], ["Ga", 0.4999, 0.8332, 0.5477], ["Ga", 0.5, 0.3327, 0.5476], ["Ga", 0.6672, 0.666, 0.5482], ["Ga", 0.8332, 0.9982, 0.5477], ["Ga", 0.666, 0.1663, 0.5472], ["Ga", 0.8322, 0.5002, 0.5481], ["Ga", 0.9991, 0.8325, 0.5485], ["Ga", 0.9998, 0.3324, 0.5472], ["N", 0.0, 0.5, 0.5339], ["N", 0.1667, 0.8333, 0.5339], ["N", 0.0, 0.0, 0.5339], ["N", 0.1667, 0.3333, 0.5339], ["N", 0.3333, 0.6667, 0.5339], ["N", 0.3333, 0.1667, 0.5339], ["N", 0.5, 0.5, 0.5339], ["N", 0.6667, 0.8333, 0.5339], ["N", 0.5, 0.0, 0.5339], ["N", 0.6667, 0.3333, 0.5339], ["N", 0.8333, 0.6667, 0.5339], ["N", 0.8333, 0.1667, 0.5339], ["Ga", 0.0, 0.5, 0.4918], ["Ga", 0.1667, 0.8333, 0.4918], ["Ga", 0.0, 0.0, 0.4918], ["Ga", 0.1667, 0.3333, 0.4918], ["Ga", 0.3333, 0.6667, 0.4918], ["Ga", 0.3333, 0.1667, 0.4918], ["Ga", 0.5, 0.5, 0.4918], ["Ga", 0.6667, 0.8333, 0.4918], ["Ga", 0.5, 0.0, 0.4918], ["Ga", 0.6667, 0.3333, 0.4918], ["Ga", 0.8333, 0.6667, 0.4918], ["Ga", 0.8333, 0.1667, 0.4918], ["N", 0.1667, 0.6667, 0.478], ["N", 0.3333, 1.0, 0.478], ["N", 0.1667, 0.1667, 0.478], ["N", 0.3333, 0.5, 0.478], ["N", 0.5, 0.8333, 0.478], ["N", 0.5, 0.3333, 0.478], ["N", 0.6667, 0.6667, 0.478], ["N", 0.8333, 1.0, 0.478], ["N", 0.6667, 0.1667, 0.478], ["N", 0.8333, 0.5, 0.478], ["N", 0.0, 0.8333, 0.478], ["N", 1.0, 0.3333, 0.478], ["Ga", 0.1667, 0.6667, 0.4359], ["Ga", 0.3333, 1.0, 0.4359], ["Ga", 0.1667, 0.1667, 0.4359], ["Ga", 0.3333, 0.5, 0.4359], ["Ga", 0.5, 0.8333, 0.4359], ["Ga", 0.5, 0.3333, 0.4359], ["Ga", 0.6667, 0.6667, 0.4359], ["Ga", 0.8333, 1.0, 0.4359], ["Ga", 0.6667, 0.1667, 0.4359], ["Ga", 0.8333, 0.5, 0.4359], ["Ga", 0.0, 0.8333, 0.4359], ["Ga", 1.0, 0.3333, 0.4359], ["N", 0.0, 0.5, 0.4221], ["N", 0.1667, 0.8333, 0.4221], ["N", 0.0, 0.0, 0.4221], ["N", 0.1667, 0.3333, 0.4221], ["N", 0.3333, 0.6667, 0.4221], ["N", 0.3333, 0.1667, 0.4221], ["N", 0.5, 0.5, 0.4221], ["N", 0.6667, 0.8333, 0.4221], ["N", 0.5, 0.0, 0.4221], ["N", 0.6667, 0.3333, 0.4221], ["N", 0.8333, 0.6667, 0.4221], ["N", 0.8333, 0.1667, 0.4221], ["Ga", 0.0, 0.5, 0.38], ["Ga", 0.1667, 0.8333, 0.38], ["Ga", 0.0, 0.0, 0.38], ["Ga", 0.1667, 0.3333, 0.38], ["Ga", 0.3333, 0.6667, 0.38], ["Ga", 0.3333, 0.1667, 0.38], ["Ga", 0.5, 0.5, 0.38], ["Ga", 0.6667, 0.8333, 0.38], ["Ga", 0.5, 0.0, 0.38], ["Ga", 0.6667, 0.3333, 0.38], ["Ga", 0.8333, 0.6667, 0.38], ["Ga", 0.8333, 0.1667, 0.38], ["N", 0.1667, 0.6667, 0.3663], ["N", 0.3333, 1.0, 0.3663], ["N", 0.1667, 0.1667, 0.3663], ["N", 0.3333, 0.5, 0.3663], ["N", 0.5, 0.8333, 0.3663], ["N", 0.5, 0.3333, 0.3663], ["N", 0.6667, 0.6667, 0.3663], ["N", 0.8333, 1.0, 0.3663], ["N", 0.6667, 0.1667, 0.3663], ["N", 0.8333, 0.5, 0.3663], ["N", 0.0, 0.8333, 0.3663], ["N", 1.0, 0.3333, 0.3663], ["H", 0.3333, 1.0, 0.3443], ["H", 0.1667, 0.1667, 0.3443], ["H", 0.3333, 0.5, 0.3443], ["H", 0.5, 0.8333, 0.3443], ["H", 0.6667, 0.6667, 0.3443], ["H", 0.6667, 0.1667, 0.3443], ["H", 0.8333, 0.5, 0.3443], ["H", 0.0, 0.8333, 0.3443], ["H", 1.0, 0.3333, 0.3443], ["Ga", 0.0038, 0.503, 0.0019], ["Ga", 0.1661, 0.8406, 0.0026], ["Ga", 0.0005, 0.0024, 0.9997], ["Ga", 0.1677, 0.3337, 0.9998], ["Ga", 0.3332, 0.6761, 0.0001], ["Ga", 0.3348, 0.1733, 0.9991], ["Ga", 0.5036, 0.5053, 0.0058], ["Ga", 0.6641, 0.8334, 0.0001], ["Ga", 0.5045, 0.0026, 0.9992], ["Ga", 0.6722, 0.3402, 0.9961], ["Ga", 0.8367, 0.67, 0.0008], ["Ga", 0.8402, 0.1738, 0.9991], ["N", 0.1684, 0.672, 0.015], ["N", 0.3403, 0.008, 0.0129], ["N", 0.1682, 0.17, 0.0147], ["N", 0.3349, 0.5063, 0.0124], ["N", 0.4999, 0.8378, 0.0148], ["N", 0.5068, 0.3389, 0.0131], ["N", 0.6694, 0.6712, 0.0148], ["N", 0.8311, 0.0023, 0.0126], ["N", 0.6695, 0.1723, 0.0118], ["N", 0.8349, 0.5002, 0.0137], ["N", 0.9972, 0.8371, 0.0152], ["N", 0.0044, 0.3366, 0.0146], ["Ga", 0.1668, 0.6672, 0.0564], ["Ga", 0.3352, 0.0015, 0.0554], ["Ga", 0.1665, 0.1667, 0.0558], ["Ga", 0.3318, 0.5006, 0.0559], ["Ga", 0.5, 0.8344, 0.0561], ["Ga", 0.5014, 0.3324, 0.0557], ["Ga", 0.6685, 0.6688, 0.0567], ["Ga", 0.8333, 0.0007, 0.0551], ["Ga", 0.6672, 0.1677, 0.0546], ["Ga", 0.8329, 0.4992, 0.0555], ["Ga", 0.9992, 0.8341, 0.0564], ["Ga", 0.0003, 0.3332, 0.056], ["N", 0.0, 0.5, 0.0696], ["N", 0.1667, 0.8333, 0.0696], ["N", 0.0, 0.0, 0.0696], ["N", 0.1667, 0.3333, 0.0696], ["N", 0.3333, 0.6667, 0.0696], ["N", 0.3333, 0.1667, 0.0696], ["N", 0.5, 0.5, 0.0696], ["N", 0.6667, 0.8333, 0.0696], ["N", 0.5, 0.0, 0.0696], ["N", 0.6667, 0.3333, 0.0696], ["N", 0.8333, 0.6667, 0.0696], ["N", 0.8333, 0.1667, 0.0696], ["Ga", 0.0, 0.5, 0.1117], ["Ga", 0.1667, 0.8333, 0.1117], ["Ga", 0.0, 0.0, 0.1117], ["Ga", 0.1667, 0.3333, 0.1117], ["Ga", 0.3333, 0.6667, 0.1117], ["Ga", 0.3333, 0.1667, 0.1117], ["Ga", 0.5, 0.5, 0.1117], ["Ga", 0.6667, 0.8333, 0.1117], ["Ga", 0.5, 0.0, 0.1117], ["Ga", 0.6667, 0.3333, 0.1117], ["Ga", 0.8333, 0.6667, 0.1117], ["Ga", 0.8333, 0.1667, 0.1117], ["N", 0.1667, 0.6667, 0.1255], ["N", 0.3333, 1.0, 0.1255], ["N", 0.1667, 0.1667, 0.1255], ["N", 0.3333, 0.5, 0.1255], ["N", 0.5, 0.8333, 0.1255], ["N", 0.5, 0.3333, 0.1255], ["N", 0.6667, 0.6667, 0.1255], ["N", 0.8333, 1.0, 0.1255], ["N", 0.6667, 0.1667, 0.1255], ["N", 0.8333, 0.5, 0.1255], ["N", 0.0, 0.8333, 0.1255], ["N", 1.0, 0.3333, 0.1255], ["Ga", 0.1667, 0.6667, 0.1676], ["Ga", 0.3333, 1.0, 0.1676], ["Ga", 0.1667, 0.1667, 0.1676], ["Ga", 0.3333, 0.5, 0.1676], ["Ga", 0.5, 0.8333, 0.1676], ["Ga", 0.5, 0.3333, 0.1676], ["Ga", 0.6667, 0.6667, 0.1676], ["Ga", 0.8333, 1.0, 0.1676], ["Ga", 0.6667, 0.1667, 0.1676], ["Ga", 0.8333, 0.5, 0.1676], ["Ga", 0.0, 0.8333, 0.1676], ["Ga", 1.0, 0.3333, 0.1676], ["N", 0.0, 0.5, 0.1814], ["N", 0.1667, 0.8333, 0.1814], ["N", 0.0, 0.0, 0.1814], ["N", 0.1667, 0.3333, 0.1814], ["N", 0.3333, 0.6667, 0.1814], ["N", 0.3333, 0.1667, 0.1814], ["N", 0.5, 0.5, 0.1814], ["N", 0.6667, 0.8333, 0.1814], ["N", 0.5, 0.0, 0.1814], ["N", 0.6667, 0.3333, 0.1814], ["N", 0.8333, 0.6667, 0.1814], ["N", 0.8333, 0.1667, 0.1814], ["Ga", 0.0, 0.5, 0.2235], ["Ga", 0.1667, 0.8333, 0.2235], ["Ga", 0.0, 0.0, 0.2235], ["Ga", 0.1667, 0.3333, 0.2235], ["Ga", 0.3333, 0.6667, 0.2235], ["Ga", 0.3333, 0.1667, 0.2235], ["Ga", 0.5, 0.5, 0.2235], ["Ga", 0.6667, 0.8333, 0.2235], ["Ga", 0.5, 0.0, 0.2235], ["Ga", 0.6667, 0.3333, 0.2235], ["Ga", 0.8333, 0.6667, 0.2235], ["Ga", 0.8333, 0.1667, 0.2235], ["N", 0.1667, 0.6667, 0.2372], ["N", 0.3333, 1.0, 0.2372], ["N", 0.1667, 0.1667, 0.2372], ["N", 0.3333, 0.5, 0.2372], ["N", 0.5, 0.8333, 0.2372], ["N", 0.5, 0.3333, 0.2372], ["N", 0.6667, 0.6667, 0.2372], ["N", 0.8333, 1.0, 0.2372], ["N", 0.6667, 0.1667, 0.2372], ["N", 0.8333, 0.5, 0.2372], ["N", 0.0, 0.8333, 0.2372], ["N", 1.0, 0.3333, 0.2372], ["H", 0.3333, 1.0, 0.2592], ["H", 0.1667, 0.1667, 0.2592], ["H", 0.3333, 0.5, 0.2592], ["H", 0.5, 0.8333, 0.2592], ["H", 0.6667, 0.6667, 0.2592], ["H", 0.6667, 0.1667, 0.2592], ["H", 0.8333, 0.5, 0.2592], ["H", 0.0, 0.8333, 0.2592], ["H", 1.0, 0.3333, 0.2592], ["O", 0.3636, 0.669, 0.7381], ["O", 0.6721, 0.802, 0.8601], ["Hf", 0.1881, 0.5351, 0.8227], ["O", 0.1482, 0.5469, 0.9104], ["Hf", 0.641, 0.9557, 0.8758], ["O", 0.1592, 0.3319, 0.6437], ["O", 0.8542, 0.0747, 0.8009], ["Hf", 0.7393, 0.6579, 0.8671], ["O", 0.3339, 0.1624, 0.6428], ["O", 0.6279, 0.5723, 0.8321], ["Si", 0.0786, 0.2483, 0.8706], ["O", 0.9089, 0.2892, 0.6875], ["O", 0.2152, 0.2575, 0.8568], ["O", 0.2481, 0.8071, 0.6975], ["Hf", 0.3369, 0.0203, 0.8911], ["O", 0.3028, 0.9961, 0.8051], ["O", 0.171, 0.1592, 0.8035], ["O", 0.3859, 0.3868, 0.6941], ["O", 0.6743, 0.3365, 0.9553], ["Hf", 0.9928, 0.0157, 0.7883], ["Hf", 0.7567, 0.6316, 0.7551], ["O", 0.2146, 0.9737, 0.8554], ["O", 0.6861, 0.1258, 0.8516], ["O", 0.8238, 0.3932, 0.8399], ["Hf", 0.1076, 0.8021, 0.8312], ["O", 0.7307, 0.2238, 0.7922], ["Hf", 0.7024, 0.3873, 0.7986], ["O", 0.4886, 0.7905, 0.9132], ["O", 0.6914, 0.4373, 0.6902], ["Hf", 0.162, 0.6706, 0.6667], ["O", 0.9494, 0.6205, 0.9143], ["O", 0.3331, 0.2103, 0.9616], ["O", 0.9948, 0.8716, 0.6938], ["O", 0.7296, 0.7132, 0.7163], ["Hf", 0.9799, 0.1743, 0.6684], ["O", 0.8039, 0.6374, 0.9631], ["O", 0.1415, 0.8399, 0.9646], ["Hf", 0.3058, 0.1638, 0.832], ["O", 0.4202, 0.2091, 0.8706], ["O", 0.0567, 0.3851, 0.8601], ["Hf", 0.837, 0.3961, 0.6685], ["O", 0.2172, 0.5265, 0.6943], ["O", 0.5129, 0.9949, 0.642], ["O", 0.5324, 0.275, 0.8238], ["Hf", 0.0316, 0.3667, 0.9344], ["O", 0.4359, 0.8983, 0.8682], ["Hf", 0.3159, 0.7047, 0.8857], ["O", 0.1608, 0.3341, 0.9601], ["O", 0.3107, 0.6412, 0.6435], ["Hf", 0.3931, 0.8511, 0.7261], ["O", 0.0009, 0.4935, 0.6404], ["Si", 0.2274, 0.5174, 0.7303], ["O", 0.3304, 0.1339, 0.7556], ["Hf", 0.9495, 0.5098, 0.8766], ["O", 0.0104, 0.0241, 0.9613], ["O", 0.5784, 0.8493, 0.8034], ["O", 0.8618, 0.218, 0.9601], ["Hf", 0.62, 0.2645, 0.8632], ["O", 0.9314, 0.1257, 0.8576], ["O", 0.2339, 0.3804, 0.7391], ["Hf", 0.0548, 0.6541, 0.7624], ["O", 0.5399, 0.9874, 0.9578], ["O", 0.8613, 0.3388, 0.909], ["O", 0.0869, 0.2504, 0.9065], ["Hf", 0.7512, 0.5253, 0.9294], ["O", 0.1621, 0.8344, 0.6447], ["O", 0.4775, 0.4602, 0.643], ["O", 0.8722, 0.5755, 0.7859], ["O", 0.0326, 0.033, 0.6429], ["Hf", 0.8619, 0.9284, 0.7245], ["O", 0.8263, 0.6542, 0.6458], ["Hf", 0.6964, 0.1706, 0.9324], ["O", 0.6765, 0.6246, 0.9076], ["O", 0.9177, 0.6528, 0.7334], ["O", 0.7274, 0.4528, 0.883], ["O", 0.1438, 0.6534, 0.8579], ["O", 0.0036, 0.8637, 0.809], ["O", 0.6129, 0.4421, 0.769], ["O", 0.6339, 0.805, 0.6423], ["Hf", 0.1694, 0.0095, 0.6698], ["O", 0.8179, 0.1334, 0.6404], ["Hf", 0.6668, 0.0191, 0.7794], ["O", 0.1204, 0.1511, 0.6926], ["Hf", 0.8475, 0.6688, 0.6879], ["O", 0.8275, 0.0031, 0.6878], ["O", 0.3465, 0.137, 0.696], ["Hf", 0.1646, 0.156, 0.9389], ["O", 0.5545, 0.1409, 0.9018], ["Si", 0.3305, 0.0033, 0.7708], ["O", 0.6561, 0.3122, 0.6429], ["O", 0.2181, 0.8525, 0.7551], ["Hf", 0.882, 0.2362, 0.8274], ["Hf", 0.6455, 0.9607, 0.6631], ["O", 0.1489, 0.6795, 0.8031], ["O", 0.4755, 0.9974, 0.7615], ["Hf", 0.1254, 0.6993, 0.9392], ["Hf", 0.4916, 0.3099, 0.6708], ["O", 0.0347, 0.5142, 0.9626], ["O", 0.9743, 0.5849, 0.6863], ["O", 0.6036, 0.7847, 0.9632], ["O", 0.3502, 0.5572, 0.8013], ["O", 0.9309, 0.6849, 0.8576], ["O", 0.7341, 0.039, 0.9116], ["O", 0.7418, 0.9919, 0.7446], ["O", 0.203, 0.0475, 0.9118], ["O", 0.3692, 0.6174, 0.8545], ["Hf", 0.5189, 0.6726, 0.8239], ["Hf", 0.2517, 0.2166, 0.727], ["O", 0.8323, 0.828, 0.7666], ["O", 0.2556, 0.8253, 0.9096], ["O", 0.543, 0.9126, 0.6997], ["O", 0.0946, 0.5212, 0.7444], ["Si", 0.4972, 0.8218, 0.9474], ["Hf", 0.3242, 0.4792, 0.664], ["O", 0.3354, 0.7221, 0.9606], ["O", 0.0358, 0.3773, 0.804], ["O", 0.048, 0.0636, 0.7459]]}, "definitions": "The barrier for holes is the channel's valence edge less the insulator's, and that for electrons is the insulator's conduction edge less the channel's. By our own rule, the glass's valence edge passes over one filled level for every 20 anions, which in oxides usually puts it 0.2 to 0.7 eV under the highest, and with nitrogen can put it further. Its conduction edge passes over up to as many empty levels that are spread over fewer than ten atoms.", "run_times": ["r²SCAN and HSE06 on the channel's crystal (4 atoms): 11 s on 16 vCPUs (Intel Xeon).", "melt, quench and vibrations of the glass with PET-MAD, 6 runs (99 atoms): 1,576 to 2,757 s each on 4 vCPUs (AMD EPYC).", "r²SCAN relaxation of the glass in the DFT code, 6 runs (99 atoms): 158 to 299 s each on 16 vCPUs (AMD EPYC, Intel Xeon).", "levels of the glass in the DFT code, once with HSE06 and twice with dielectric-dependent PBE0, 6 runs (99 atoms): 419 to 753 s each on 16 vCPUs (AMD EPYC, Intel Xeon).", "melt and quench of the insulator on the channel with PET-MAD, 10 runs (285 atoms): 712 to 1,735 s each on 16 vCPUs (AMD EPYC, Intel Xeon).", "r²SCAN relaxation of the stack in the DFT code, 10 runs (375 atoms): 466 to 1,391 s each on 16 vCPUs (AMD EPYC, Intel Xeon)."]}